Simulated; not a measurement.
{"formula": "MgZnGa4", "space_group": "P-1", "property": "Bader charges", "method": {"name": "r²SCAN, with Bader's analysis of the density", "program": "our DFT code", "known_error": "In our tests on over 100 crystals, our DFT code's and VASP's mean charges of an element differed by 0.01 e in the median, and by about 0.3 e at most, in perchlorates, where our DFT code's match a calculation with all the electrons."}, "notes": ["Sites are numbered by element in the order of the structure's list, and are given only where an element's atoms differ by 0.05 e or more.", "A Bader charge is not an oxidation state: in a salt it's usually smaller, and in an alloy it also counts how the atoms share the space.", "Our own script averages the atoms' charges, and gives any maximum of the density on a bond between two like atoms of a non-metal or metalloid to those atoms.", "Electrons between the atoms, as in an electride, count as an atom's unless the density has a maximum there."], "caution": "The crystal's structure or ground state is in some doubt; see the notes after the results.", "structure": {"cell": {"a": 4.46, "b": 6.333, "c": 8.106, "alpha": 98.3, "beta": 104.53, "gamma": 85.15}, "sites": [["Mg", "2i", 0.2416, 0.2527, 0.2053], ["Zn", "2i", 0.2133, 0.7503, 0.1416], ["Ga", "2i", 0.4004, 0.3425, 0.5715], ["Ga", "2i", 0.288, 1.0348, 0.859], ["Ga", "2i", 0.2669, 0.4727, 0.8633], ["Ga", "2i", 0.1378, 0.8072, 0.5576]], "relaxed_in": "r²SCAN", "starting_structure": "a calculated one from the Alexandria database"}, "values": {"mean_charges_e": {"Mg": 1.56, "Zn": -0.11, "Ga": -0.36}, "charges_of_unlike_sites_e": {"Ga1": -0.3, "Ga2": -0.53, "Ga3": -0.46, "Ga4": -0.17}, "mean_basin_volumes_Å3": {"Mg": 6.8, "Zn": 17.4, "Ga": 21.3}}, "ground_state": {"method": "r²SCAN", "program": "our DFT code", "energy_above_hull_meV_per_atom": 80, "magnetic_order": "none"}, "notes_on_the_results": {"notes": ["The remaining notes are on the crystal's structure and ground state.", "The crystal's relaxation moved far from the starting structure."]}, "run_times": {"this_property": ["Our DFT code, r²SCAN single point with Bader charges (12 atoms, 396 k-points): 22 s on 16 vCPUs (AMD EPYC)."]}}